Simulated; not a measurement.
{"formula": "Li7N2Cl", "space_group": "R-3m", "property": "band gap", "method": {"name": "HSE06, without phonons or spin–orbit coupling, but for the values that name the coupling", "program": "dft", "known_error": "In our tests on 150 semiconductors to which it gave 1 to 4 eV, HSE06 missed the measured gap by 0.3 eV on average, and was up to about 1 eV too narrow in ionic ones."}, "notes": ["Coordinates of k are in the reciprocal axes of the conventional cell."], "values": {"band_gap_eV": 2.49, "gap_type": "indirect", "valence_top_at": "zone-boundary point k = (0, 0, 1.5)", "conduction_bottom_at": "zone-boundary point k = (0.5, 0, 0.5)", "least_direct_gap_eV": 2.59, "least_direct_gap_at": "Γ", "band_gap_with_spin_orbit_eV": 2.49}, "structure": {"cell": {"a": 3.615, "c": 31.325}, "sites": [["Li", "3a", 0, 0, 0], ["Li", "6c", 0, 0, 0.1224], ["Li", "6c", 0, 0, 0.2778], ["Li", "6c", 0, 0, 0.4], ["N", "6c", 0, 0, 0.0615], ["Cl", "3b", 0, 0, 0.5]], "relaxed_in": "r²SCAN", "starting_structure": "a calculated one from the Alexandria database"}, "ground_state": {"method": "r²SCAN", "program": "dft", "energy_above_hull_meV_per_atom": 1, "band_gap_eV": 1.95, "magnetic_order": "none"}, "notes_on_the_results": {"notes": ["Spin–orbit coupling doesn't change the gap in r²SCAN on this structure, and so is taken not to change HSE06's."]}, "run_times": {"this_property": ["HSE06 single point with band energies (10 atoms, 100 k-points, bands at 3 k-points): 13 s on 16 vCPUs (Intel Xeon).", "r²SCAN+SOC single point with band energies (10 atoms, 100 k-points, with a search for the band edges over many further k-points): 7 s on 16 vCPUs (Intel Xeon).", "Together these used 5.3 vCPU-minutes.", "Of these, the runs added for a study of the band edges with spin–orbit coupling (methods run: r²SCAN+SOC) used 1.9 vCPU-minutes.", "A calculation may also rest on runs that weren't added for it."]}}